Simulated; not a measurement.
{"formula": "ZrCuZn", "space_group": "Immm", "property": "orbital make-up of the electronic states", "method": {"name": "r²SCAN, with Löwdin's projections of the states", "program": "our DFT code", "known_error": "In our tests on 61 crystals, our DFT code and VASP agreed within 0.05 eV on a centre and 1 point on a share nine times in ten, but another choice of orbitals often changes a share by 10 to 60% of itself, and typically moves a centre by 0.1 eV, or by 0.3 for an early metal's d and 0.7 for a metal's p."}, "notes": ["Our DFT code projects the states on free atoms' orbitals, made orthogonal by Löwdin's method, and our own script averages over energy, so counts and shares are approximate.", "A shell's centre is the mean energy of the middle 80% of its filled states, over all its element's atoms, and its marks are the means around their 10% and 90% points. Its count includes its share of the bonds, so a formally empty shell has one too.", "In our tests against measurement (in arXiv:1505.05245 and arXiv:2007.11150), r²SCAN put the d states of Zn and Cd 1.6 to 3.2 eV too high.", "Energies are from the Fermi level, and states are counted down to −12 eV, or −17 for Zr 4d and Zn 3d. A shell may have gaps between its marks, so its centre is a mean and needn't be a level. Weight in a distant band can pull a mark far out, and the centre too.", "Densities of states are of both spins, and are converged to about 5%, except beside narrow peaks and in dips. Those at the Fermi level are averaged over about 0.1 eV, so beside a steep edge they take in its tail.", "The rest of the states lies in shells that aren't named, such as most elements' outer s, or in no orbital, as between the atoms. Most metals' empty p shells aren't projected on, so their neighbours' counts and shares take in part of that weight."], "caution": "The crystal's structure or ground state is in some doubt; see the notes after the results.", "values": {"filled_shells": {"Zr 4d": {"electrons_per_atom": 3.5, "centre_eV": -2.1, "lower_mark_eV": -5.3, "upper_mark_eV": -0.4}, "Cu 3d": {"electrons_per_atom": 9.7, "centre_eV": -3.32, "lower_mark_eV": -4.0, "upper_mark_eV": -2.6}, "Zn 3d": {"electrons_per_atom": 9.9, "centre_eV": -7.46, "lower_mark_eV": -7.7, "upper_mark_eV": -7.2}}, "states_at_the_fermi_level_per_eV_per_atom": 0.53, "mean_states_per_eV_per_atom_in_ranges_from_the_fermi_level": {"−1.5 to 0 eV": 0.62, "−0.3 to 0 eV": 0.57, "0 to 0.3 eV": 0.49, "0 to 1.5 eV": 0.51}, "shares_at_the_fermi_level_percent": {"Zr 4d": 61, "Cu 3d": 7, "Zn 3d": 1, "the rest": 31}, "states_at_the_fermi_level_per_eV_per_atom_of_its_element": {"Zr 4d": 0.96, "Cu 3d": 0.12, "Zn 3d": 0.015}}, "structure": {"cell": {"a": 4.376, "b": 5.686, "c": 7.62}, "sites": [["Zr", "4g", 0, 0.2536, 0], ["Cu", "4i", 0, 0, 0.3336], ["Zn", "4j", 0.5, 0, 0.168]], "relaxed_in": "r²SCAN", "starting_structure": "a calculated one from the Alexandria database"}, "ground_state": {"method": "r²SCAN", "program": "our DFT code", "energy_above_hull_meV_per_atom": 49, "magnetic_order": "none"}, "notes_on_the_results": {"notes": ["Within 1.5 eV of the Fermi level the density of states, per eV and atom and averaged over about 0.1 eV, is highest (0.82) at −1.10 eV. It stays above half of that from −1.78 to +1.18 eV, which reaches beyond those 1.5 eV. Within 1.5 eV of the Fermi level it is lowest (0.29) at +1.30 eV.", "The remaining notes are on the crystal's structure and ground state.", "Another structure of this formula, one from Alexandria in space group P-62m, lies 45 meV per atom below the crystal."]}, "run_times": {"this_property": ["Our DFT code, r²SCAN single point with density of states (6 atoms, 10×10×10 k-mesh, 19×19×19 k-mesh for the density of states): 26 s on 16 vCPUs (Intel Xeon)."]}}